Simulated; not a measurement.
{"formula": "AgTaS3", "space_group": "Cmcm", "property": "point defect", "of": {"defect": "Pm on Ag's site"}, "method": {"name": "HSE06 supercell at one k-point, with the atoms held where r²SCAN left them after a search in PBEsol, and corrected for its size, with the 4f electrons of Pm held in the core, as many as Pm³⁺ has", "program": "VASP 6.6.1, with our DFT code for the band gap and the permittivities, and pydefect 0.10.1 for the correction", "known_error": "This sort of defect wasn't checked systematically, but donors' levels deeper than 0.1 eV were 0.3 eV from measured ones on average, and anion vacancies' 0.5 eV; any level at which the 4f shell of Pm gains or loses an electron is missing, and so is any charge that needs one; those tests had no host whose gap r²SCAN closes."}, "notes": ["Charges from +2 to 0 were calculated, in a supercell of 50 atoms whose images lie 10.3 Å apart. There, at one mean-value k-point, away from Γ, VASP relaxed eleven defect structures with PBEsol, and then, with r²SCAN, the best at each charge that the defect held. A relaxation stops, often at its first step in the second functional, once it is predicted to gain under 4 meV more in the first or 8 meV in the second, and that gain is counted. One that runs out of steps may have up to 50 meV left. The size correction (after Kumagai and Oba) uses a static permittivity of 12 to 20 by axis, from our DFT code's perturbation theory with r²SCAN. That functional gives this crystal next to no gap, so the permittivity is a rough one, from a coarse k-mesh that avoids the points of high symmetry, and with the response to a field in HSE06.", "A shallow level's depth isn't the hybrid's own, since the model takes its mass and permittivity from the study in r²SCAN.", "The values leave out spin–orbit coupling.", "The remaining notes are on the crystal's structure and ground state.", "A real form can lie above another if it is made at high pressure or temperature. DFT can also misrank two forms, as r²SCAN puts rutile above anatase, and hcp Co above bcc.", "r²SCAN puts Cu's and Ag's filled d levels too high, so such a compound's gap is typically 0.6 to 1.1 eV too narrow, and can close."], "caution": "Some of these results are doubtful; see the notes after them.", "values": {"host_band_gap_eV": 0.39, "stable_charges": [2, 1, 0], "further_charges_may_be_stable": true, "transition_levels": [{"charges": "+2/+1", "above_valence_band_eV": 0.28, "below_conduction_band_eV": 0.11, "kind": "shallow donor"}, {"charges": "+1/0", "above_valence_band_eV": 0.36, "below_conduction_band_eV": 0.03, "kind": "shallow donor"}]}, "structure": {"cell": {"a": 3.387, "b": 14.139, "c": 7.781}, "sites": [["Ag", "4a", 0, 0, 0], ["Ta", "4c", 0, 0.2627, 0.25], ["S", "4c", 0, 0.8962, 0.25], ["S", "8f", 0, 0.3266, 0.5707]], "relaxed_in": "r²SCAN", "starting_structure": "a measured one from the Crystallography Open Database"}, "ground_state": {"method": "r²SCAN", "program": "our DFT code", "energy_above_hull_meV_per_atom": 11, "magnetic_order": "none"}, "notes_on_the_results": {"notes": ["VASP then ran HSE06 on two of the defect's structures and on the perfect cell, with the atoms held. Those are the states that were stable in r²SCAN or might become so, and the hybrid hasn't tested any other charge. The valence-band top is the perfect cell's highest level, moved by r²SCAN's step from its k-point to the true top, and the gap of 0.4 eV is HSE06's by our DFT code.", "As the Fermi level rises through the gap, the defect's charge goes from +2 to +1, then 0. (+2/+1) is shallow: no deeper state of its electron was found, and a hydrogen-like model with a calculated band mass of 0.47 free-electron masses binds it by roughly 0.11 eV. (+1/0) is shallow: no deeper state of its electron was found, and a hydrogen-like model with a calculated band mass of 0.47 free-electron masses binds it by roughly 0.027 eV. No negative state was found to be stable in the gap.", "Counting from the valence-band top, the study from r²SCAN's energies, in the same gap, has (+2/+1) shallow, about 0.11 eV from the conduction-band bottom by a hydrogen-like model; (+1/0) shallow, about 0.027 eV from the conduction-band bottom by a hydrogen-like model.", "At a charge of +2, it has 4 S at 2.67 to 2.73 Å and 1 Ag at 3.21 Å, where Ag had 2 S at 2.44 Å and 1 Ag at 3.39 Å, and lies 0.9 Å off the site.", "In HSE06 some of the charge is in a band at a charge of +1, so that state is left out.", "The 4f electrons of Pm are held in the core, so any band edge, level or trapping that they would bring is left out. No run was made at a negative charge, since the search stops where PBEsol shows no level of the defect's own for more electrons, so such a state isn't ruled out.", "These further numbers aren't settled. A state at a charge of +1 isn't counted, since some of the charge is in a band. If it is counted, then by HSE06's own states, at +2 and +1, (+2/+1) lies 0.14 eV inside the conduction band. The energy of so spread an electron depends on the cell. At its one k-point, the perfect crystal's lowest empty level lies 0.53 eV above the conduction-band bottom, and the electron gains up to 0.14 eV by exchange with itself.", "With so narrow a gap in r²SCAN the bands are far from parabolic, so the band mass is rough, and so is a shallow level's depth. Only the nearest neighbours are listed, so longer bonds may be left out.", "In r²SCAN the crystal's bands meet or nearly do, so its step to the valence-band top is rough.", "The remaining notes are on the crystal's structure and ground state.", "The crystal lies 11 meV per atom above another structure of this formula, one from our own calculations in space group P-1."]}, "run_times": {"this_property": ["Our DFT code, r²SCAN single point (10 atoms, 60 k-points): 10 s on 4 vCPUs (Intel Xeon).", "Our DFT code, HSE06 single point with band energies, 2 runs (10 atoms, 80 k-points): 31 s (bands at 1 k-point) and 58 s (bands at 6 k-points) on 16 vCPUs (AMD EPYC).", "Our DFT code, HSE06 single point (10 atoms, 80 k-points): 23 s on 16 vCPUs (AMD EPYC).", "Our DFT code, r²SCAN single point with band energies (10 atoms, 108 k-points, bands at 4 k-points): 14 s on 4 vCPUs (Intel Xeon).", "Our DFT code, r²SCAN DFPT permittivity and Born charges with their ground state, stopped by an error (10 atoms, 60 k-points): 3.4 min on 16 vCPUs (Intel Xeon).", "Our DFT code, HSE06 DFPT permittivity and Born charges with their ground state (10 atoms, 60 k-points): 7.6 min on 32 vCPUs (AMD EPYC).", "Our DFT code, r²SCAN DFPT Γ-point phonons with their ground state (10 atoms, 60 k-points): 8.9 min on 16 vCPUs (Intel Xeon).", "pydefect, finite-size charge corrections, 9 runs: 2 s each on 4 vCPUs, summing to 18 s.", "Its runs, timed or not, include those on the perfect crystal, and the semilocal search for the defect's structures."]}}